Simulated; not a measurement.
{"formula": "TbB4", "space_group": "P4/mbm", "property": "orbital make-up of the electronic states", "method": {"name": "r²SCAN, with Löwdin's projections of the states", "program": "our DFT code", "known_error": "In our tests on 61 crystals, our DFT code and VASP agreed within 0.05 eV on a centre and 1 point on a share nine times in ten, but another choice of orbitals often changes a share by 10 to 60% of itself, and typically moves a centre by 0.1 eV, or by 0.3 for an early metal's d and 0.7 for a metal's p."}, "notes": ["Our DFT code projects the states on free atoms' orbitals, made orthogonal by Löwdin's method, and our own script averages over energy, so counts and shares are approximate.", "A shell's centre is the mean energy of the middle 80% of its filled states, over all its element's atoms, and its marks are the means around their 10% and 90% points. Its count includes its share of the bonds, so a formally empty shell has one too.", "Energies are from the Fermi level, and states are counted down to −17 eV. A shell may have gaps between its marks, so its centre is a mean and needn't be a level. Weight in a distant band can pull a mark far out, and the centre too.", "Densities of states are of both spins, and are converged to about 5%, except beside narrow peaks and in dips. Those at the Fermi level are averaged over about 0.1 eV, so beside a steep edge they take in its tail.", "The rest of the states lies in shells that aren't named, such as most elements' outer s, or in no orbital, as between the atoms. Most metals' empty p shells aren't projected on, so their neighbours' counts and shares take in part of that weight.", "The d shell of Tb is wide enough to take in part of the neighbours' states, so its weight in the filled states and at the Fermi level can be too high.", "The remaining notes are on the crystal's structure and ground state.", "Tb is calculated as trivalent, with its 4f electrons held in the core, so their moment and levels are left out. Its PAW file is pslibrary's, regenerated with an added f projector that was set by agreement with VASP."], "structure": {"cell": {"a": 7.11, "c": 4.025}, "sites": [["Tb", "4g", 0.1821, 0.6821, 0], ["B", "4e", 0, 0, 0.2033], ["B", "4h", 0.4126, 0.9126, 0.5], ["B", "8j", 0.0387, 0.1756, 0.5]], "relaxed_in": "r²SCAN", "starting_structure": "a measured one from the Crystallography Open Database"}, "values": {"filled_shells": {"Tb 5d": {"electrons_per_atom": 1.9, "centre_eV": -4.08, "lower_mark_eV": -9.9, "upper_mark_eV": -0.7}, "B 2p": {"electrons_per_atom": 2.4, "centre_eV": -5.29, "lower_mark_eV": -11.1, "upper_mark_eV": -1.9}}, "states_at_the_fermi_level_per_eV_per_atom": 0.091, "mean_states_per_eV_per_atom_in_ranges_from_the_fermi_level": {"−1.5 to 0 eV": 0.14, "−0.3 to 0 eV": 0.095, "0 to 0.3 eV": 0.085, "0 to 1.5 eV": 0.12}, "shares_at_the_fermi_level_percent": {"B 2p": 48, "Tb 5d": 47, "the rest": 5}, "states_at_the_fermi_level_per_eV_per_atom_of_its_element": {"Tb 5d": 0.21, "B 2p": 0.054}}, "ground_state": {"method": "r²SCAN", "program": "our DFT code", "energy_above_hull_meV_per_atom": 0, "magnetic_order_without_4f_moments": "none"}, "notes_on_the_results": {"notes": ["Within 1.5 eV of the Fermi level the density of states, per eV and atom and averaged over about 0.1 eV, is highest (0.20) at the lower end of that range. Within 1.5 eV of the Fermi level it is lowest (0.084) at +0.10 eV."]}, "run_times": {"this_property": ["Our DFT code, r²SCAN single point with density of states (20 atoms, 225 k-points, 1,600-point k-mesh for the density of states): 21 s on 16 vCPUs (AMD EPYC)."]}}